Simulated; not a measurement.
{"formula": "HfOs", "space_group": "Pm-3m", "property": "Mössbauer parameters", "of": {"nucleus": "189Os"}, "method": {"name": "r²SCAN", "program": "dft", "known_error": "In our tests its isomer shifts missed 5 measured ones by 0.18 mm/s on average, of a range of 5.3."}, "notes": ["The parameters are for atoms at rest. They are calculated with harder PAW data than usual. Velocities are for the γ ray of 36.2 keV.", "The isomer shift is against a source of ¹⁸⁹Ir, from the density at the nucleus by a straight line that is fitted to the measured shifts of 5 sites. So few sites, none of them in an alloy, make the known error itself unsure, and three of them are complex ions, which we calculated in salts of our own choice.", "The values leave out spin–orbit coupling."], "structure": {"cell": {"a": 3.244}, "sites": [["Hf", "1a", 0, 0, 0], ["Os", "1b", 0.5, 0.5, 0.5]], "relaxed_in": "r²SCAN", "starting_structure": "a measured one from the Crystallography Open Database"}, "values": {"sites": {"Os": {"isomer_shift_mm_per_s": -0.7, "quadrupole_coupling_mm_per_s": 0}}}, "ground_state": {"method": "r²SCAN", "program": "dft", "energy_above_hull_meV_per_atom": 0, "magnetic_order": "none"}, "notes_on_the_results": {"notes": ["By Löwdin's projections, Os's d orbitals hold 7.07 electrons. These counts move charge from anions to cations, so they compare only between sites with like neighbours, and to about 0.03 electron."]}, "run_times": {"this_property": ["r²SCAN single point with electric field gradients, 2 runs (2 atoms, 800 eV cutoff): 16 s (11,664 k-points) and 31 s (27,648 k-points) on 4 vCPUs (AMD EPYC).", "r²SCAN single point (2 atoms, 6,912 k-points): 6 s on 4 vCPUs (AMD EPYC).", "Together these used 3.5 vCPU-minutes."]}}